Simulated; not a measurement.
{"formula": "SrPd2Sn2", "space_group": "P2_1/m", "property": "optical response and colour of a metal", "method": {"name": "r²SCAN", "program": "dft", "known_error": "In our tests on 21 metals, its reflectance near 633 nm missed the measured one by 4 percentage points in the median, but by 19 to 28 in copper, TiN and AuAl₂, and in an earlier test by 38 in VN."}, "notes": ["The spectrum is that of independent particles, without local fields or spin–orbit coupling. The free electrons' damping isn't calculated, but taken as 0.1 eV. The transitions between bands are smeared by 0.1 eV, and their lifetimes, which would smooth peaks and dips, are left out.", "A reflectance is a flat surface's at normal incidence, and the colour is that of its mirror reflection in daylight. They and ε are means over polarisations. The film is free-standing and has that mean ε, and the sunlight is AM1.5G. The sphere is far smaller than the wavelength, and a value for a range is a mean over photon energy.", "The lowest plasmon is taken as the first energy at which ε₁ rises through zero with an ε₂ under 2, or under 5 if that zero is sharp. The strongest peak of energy loss can lie far higher. Over 8 eV ε₁ often grazes zero, so the plasmon can be many eV wide, and another zero could have counted. Its energy hasn't been tested against measurement."], "values": {"unscreened_plasma_energy_of_free_electrons_eV": 4.9, "least_unscreened_plasma_energy_over_polarisations_eV": 3.49, "polarisation_of_plasmon_and_onset": "in the direction in which the crystal conducts best", "lowest_plasmon_eV": 11.85, "interband_onset_eV": null, "reflectance_percent": {"450 nm": 45, "550 nm": 65, "633 nm": 71, "650 nm": 72}, "permittivity_at_633_nm": {"ε1": -11, "ε2": 9.4}, "interband_ε2": {"0.5 eV": 46, "0.75 eV": 55, "1 eV": 39, "1.25 eV": 29, "1.5 eV": 18, "2 eV": 8.7, "3 eV": 4.8, "5 eV": 6.6}, "plasmonic_quality_−ε1/ε2_at_633_nm": 1.2, "colour_CIELAB": {"L*": 85, "a*": -3, "b*": 18, "C*": 18}, "sunlight_absorbed_by_an_opaque_piece_percent": 32, "daylight_through_a_10_nm_film_percent": 45, "width_of_hyperbolic_range_eV": 0.0, "absorption_of_a_small_sphere_in_water_um2_per_um3": {"400 to 700 nm": 37, "700 to 1350 nm": 4.1}, "mean_interband_ε2_from_800_to_2500_nm": 38}, "structure": {"cell": {"a": 4.663, "b": 4.642, "c": 10.766, "beta": 91.17}, "sites": [["Sr", "2e", 0.2419, 0.25, 0.2452], ["Pd", "2e", 0.2581, 0.25, 0.6314], ["Pd", "2e", 0.78, 0.25, 0.0003], ["Sn", "2e", 0.2721, 0.25, 0.8799], ["Sn", "2e", 0.7518, 0.25, 0.5002]], "relaxed_in": "r²SCAN", "starting_structure": "a calculated one, made by putting other elements into a structure from the Materials Project or the Crystallography Open Database and relaxing it with the learned potential PET-OMat"}, "ground_state": {"method": "r²SCAN", "program": "dft", "energy_above_hull_meV_per_atom": 0, "magnetic_order": "none"}, "notes_on_the_results": {"notes": ["The free electrons' plasma energy is 4.90 eV (5.5 along b, 5.4 along a and 3.5 perpendicular to the ab plane). The plasmon is given for light polarised in the direction in which the crystal conducts best. That polarisation's ε₁ first rises through zero at 3.39 eV, but with an ε₂ of 4.9 that is too damped to count as a plasmon. With such a loss a zero counts only if its width is under a fifth of its energy, and this one's width is 2.91 eV. The lowest zero that is sharp, or has little loss, is the plasmon at 11.85 eV.", "Up to 8 eV, the mean ε₂ of the transitions between bands has a local peak of 7.5 at 4.7 eV. For light polarised in the direction in which the crystal conducts best, the ε₂ of the transitions between bands is already over 1 at 0.3 eV, the lowest energy that is looked at, so no onset is given. A clear window, in which it stays under 1 just above the plasmon, is looked for only where the plasmon lies under 5 eV.", "At 633 nm, depending on the polarisation, the reflectance runs from 69 to 73%, a contrast of 3 points by the unrounded values.", "Between 0.5 and 5 eV, a small sphere of it in water absorbs with its most prominent peak at 2.71 eV, where its cross-section for each volume is 62 μm² per μm³ and ε is −3.2 + 3.6i for the polarisation that absorbs most. The sphere's plasmon needs ε₁ near −3.5 and a small ε₂.", "From 7.04 eV to 7.44 eV, ε₁ is negative for one polarisation and positive for another, and that is the widest of several such stretches. But to count as hyperbolic it has to be larger in size than ε₂ in both, and no such range is 0.05 eV wide. Within that stretch it comes nearest at 7.24 eV, where ε is −0.55 + 4.2i along b and 0.31 + 3.6i at 4° from c."]}, "run_times": {"this_property": ["r²SCAN single point with independent-particle optics (10 atoms, 252 k-points, 126-point k-mesh for the optics, 174 bands, k·p interpolation between the k-points): 3.3 min on 4 vCPUs (AMD EPYC)."]}}